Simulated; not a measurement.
{"formula": "In5Br4Cl", "space_group": "R-3m", "property": "relaxed structure and formation energy", "method": {"name": "r²SCAN+rVV10", "program": "dft"}, "notes": ["A learned potential took the relaxation's first steps, and DFT finished it. No distortion of lower symmetry was looked for, except any that an order of spins or orbitals brings, so the crystal may be unstable against one.", "The hull is built from a list of measured and predicted phases of these elements, in the same method. Most of those were relaxed by a learned potential and then loosely by DFT, which in a few left the potential's cell as it was.", "A label such as In1 counts that element's sites, in the structure's order.", "The formation energy is relative to fcc In, solid Br₂ and Cl₂ molecules.", "Our list of phases has no other structure of this formula, so none was compared.", "The gap of a halide in r²SCAN+rVV10 is typically 25 to 35% too narrow, by our tests."], "values": {"formation_energy_eV_per_atom": -0.715, "energy_above_hull_meV_per_atom": 80, "cohesive_energy_eV_per_atom": 2.76, "band_gap_eV": 1.16, "gap_is_direct": false, "least_direct_gap_eV": 1.19, "density_g_per_cm3": 4.49, "volume_Å3_per_atom": 34.33, "magnetic_order": "none", "dimensions_of_bonding": 3, "is_polar": false, "nearest_neighbours_Å": {"In–Cl": 3.16, "In–Br": 3.27}, "neighbours": {"In1": "6 Br at 3.28 Å [InBr₆ octahedron]", "In2": "3 Cl at 3.16 Å and 3 Br at 3.27 Å [InCl₃Br₃ octahedron, angles 87 to 95°]", "In3": "6 Br (3 at 3.27 and 3 at 3.28 Å) [InBr₆ octahedron]", "Br1": "6 In at 3.27 Å", "Br2": "6 In at 3.28 Å", "Cl": "6 In at 3.16 Å"}, "lowest_mixture_of_other_formulas": [{"formula": "InBr", "space_group": "Cmcm", "share_of_atoms": 0.8, "formation_energy_eV_per_atom": -0.741, "structure_is_from": "the Materials Project"}, {"formula": "In7Cl9", "space_group": "Pa-3", "share_of_atoms": 0.178, "formation_energy_eV_per_atom": -1.137, "structure_is_from": "the Materials Project"}, {"formula": "In", "share_of_atoms": 0.022}], "energy_above_that_mixture_meV_per_atom": 80}, "structure": {"cell": {"a": 4.644, "c": 55.133}, "sites": [["In", "3a", 0, 0, 0], ["In", "6c", 0, 0, 0.1969], ["In", "6c", 0, 0, 0.4016], ["Br", "6c", 0, 0, 0.1024], ["Br", "6c", 0, 0, 0.2992], ["Cl", "3b", 0, 0, 0.5]], "relaxed_in": "r²SCAN+rVV10", "before_relaxation": {"source": "a calculated one from the Alexandria database", "space_group": "R-3m", "cell": {"a": 4.695, "c": 57.288}, "sites": [["In", "3a", 0, 0, 0], ["In", "6c", 0, 0, 0.1975], ["In", "6c", 0, 0, 0.4012], ["Br", "6c", 0, 0, 0.1019], ["Br", "6c", 0, 0, 0.2994], ["Cl", "3b", 0, 0, 0.5]]}}, "notes_on_the_results": {"notes": ["Through their 6 Br, In1 and In3 each share edges with 12 In, and corners with 6 In (In–Br–In 180°). Through its 3 Br and 3 Cl, In2 shares edges with 12 In, and corners with 6 In (In–Cl/Br–In 180°).", "The relaxed crystal is itself among the listed phases, one from Alexandria.", "No moments survive from a start with parallel spins.", "The band gap is indirect, from the zone-boundary point k = (0.5, 0, 0.5) to the zone-boundary point k = (0, 0, 1.5). The least direct gap lies at the zone-boundary point k = (0, 0, 1.5). Here k is in the reciprocal axes of the conventional cell."], "on_the_method": {"known_error": "On compounds with a large volume per atom in our tests, it missed measured formation enthalpies by 0.06 eV per atom and volumes by 1.7% on average. Its competing phases and elements may have used any of our builds. Put on one zero, their energies agreed within 0.13 meV per atom in nine of ten, but about one magnetic run in fifty ended in another state."}}, "run_times": {"relaxation_and_ground_state": ["The learned potential PET-MAD, first guess at the structure, which DFT may not use (10 atoms): 9 s on 4 vCPUs (AMD EPYC).", "r²SCAN+rVV10 single point (10 atoms, 25 k-points, spin-polarised): 17 s on 4 vCPUs (Intel Xeon).", "r²SCAN+rVV10 relaxation (10 atoms, 25 k-points, 7 steps): 24 s on 4 vCPUs (Intel Xeon).", "r²SCAN+rVV10 relaxation (10 atoms, 128 k-points, 4 steps): 9 s on 16 vCPUs (Intel Xeon).", "r²SCAN+rVV10 single point with band energies (10 atoms, 25 k-points, bands at 35 k-points): 28 s on 4 vCPUs (Intel Xeon).", "r²SCAN+rVV10 single point with band energies (10 atoms, 25 k-points, bands at 55 k-points): 14 s on 16 vCPUs (Intel Xeon).", "Together these used 11 vCPU-minutes."]}}